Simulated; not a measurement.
{"formula": "LaCu5Au7", "space_group": "Imm2", "property": "Bader charges", "method": {"name": "r²SCAN, with Bader's analysis of the density", "program": "our DFT code", "known_error": "In our tests on over 100 crystals, our DFT code's and VASP's mean charges of an element differed by 0.01 e in the median, and by about 0.3 e at most, in perchlorates, where our DFT code's match a calculation with all the electrons."}, "notes": ["Sites are numbered by element in the order of the structure's list, and are given only where an element's atoms differ by 0.05 e or more.", "A Bader charge is not an oxidation state: in a salt it's usually smaller, and in an alloy it also counts how the atoms share the space.", "Our own script averages the atoms' charges, and gives any maximum of the density on a bond between two like atoms of a non-metal or metalloid to those atoms.", "Electrons between the atoms, as in an electride, count as an atom's unless the density has a maximum there.", "The values leave out spin–orbit coupling."], "structure": {"cell": {"a": 5.226, "b": 9.065, "c": 9.083}, "sites": [["La", "2a", 0, 0, 0], ["Cu", "2b", 0, 0.5, 0.2625], ["Cu", "8e", 0.249, 0.2551, 0.2456], ["Au", "2a", 0, 0, 0.3432], ["Au", "2a", 0, 0, 0.6632], ["Au", "2b", 0, 0.5, 0.7222], ["Au", "4d", 0, 0.2915, 0.4908], ["Au", "4d", 0, 0.3434, 0.0009]], "relaxed_in": "r²SCAN", "starting_structure": "a calculated one from the Alexandria database"}, "values": {"mean_charges_e": {"La": 1.75, "Cu": 0.23, "Au": -0.41}, "charges_of_unlike_sites_e": {"Cu1": 0.17, "Cu2": 0.24, "Au1": -0.3, "Au2": -0.46, "Au3": -0.41, "Au4": -0.5, "Au5": -0.36}, "mean_basin_volumes_Å3": {"La": 19.5, "Cu": 11.8, "Au": 19.5}}, "ground_state": {"method": "r²SCAN", "program": "our DFT code", "energy_above_hull_meV_per_atom": 14, "magnetic_order": "none"}, "run_times": {"this_property": ["Our DFT code, r²SCAN single point with Bader charges (13 atoms, 500 k-points): 32 s on 16 vCPUs (AMD EPYC)."]}}